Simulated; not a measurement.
{"formula": "La2RhSn8", "space_group": "P4/mmm", "property": "relaxed structure and formation energy", "method": {"name": "r²SCAN", "program": "dft", "known_error": "On alloys and other crystals with few anions or none in our tests, it missed measured formation enthalpies by 0.05 eV per atom and volumes by 1.5% on average. Its competing phases and elements may have used any of our builds. Put on one zero, their energies agreed within 0.13 meV per atom in nine of ten, but about one magnetic run in fifty ended in another state."}, "notes": ["A learned potential took the relaxation's first steps, and DFT finished it. No distortion of lower symmetry was looked for, except any that an order of spins or orbitals brings, so the crystal may be unstable against one.", "The values with spin–orbit coupling rest on a further run, with no atom moved. All the others leave it out.", "The hull is built from a list of measured and predicted phases of these elements, in the same method. Most of those were relaxed by a learned potential and then loosely by DFT, which in a few left the potential's cell as it was.", "In our tests the cohesive energies of 22 transition metals missed by 0.4 eV per atom on average, and a compound carries its elements' errors in proportion.", "The states at the Fermi level are averaged over about 0.1 eV.", "A label such as Sn1 counts that element's sites, in the structure's order.", "The formation energy is relative to double hcp La, fcc Rh and grey Sn.", "Our list of phases has no other structure of this formula, so none was compared.", "r²SCAN puts grey tin, the reference for Sn, about 0.1 eV per atom too far below white tin, the metal (against the real difference in Mehl et al., arXiv:2010.07168). So a metal's formation energy can be about 0.1 eV too high for each Sn atom, as our fit to measured intermetallics also finds, with a wide scatter. That changes its energy above the hull only where elemental Sn is a competing phase."], "structure": {"cell": {"a": 4.765, "c": 12.498}, "sites": [["La", "2g", 0, 0, 0.3111], ["Rh", "1a", 0, 0, 0], ["Sn", "2e", 0, 0.5, 0.5], ["Sn", "2h", 0.5, 0.5, 0.3016], ["Sn", "4i", 0, 0.5, 0.1189]], "relaxed_in": "r²SCAN", "before_relaxation": {"source": "a calculated one from the Alexandria database", "space_group": "P4/mmm", "cell": {"a": 4.777, "c": 12.582}, "sites": [["La", "2g", 0, 0, 0.3103], ["Rh", "1a", 0, 0, 0], ["Sn", "2e", 0, 0.5, 0.5], ["Sn", "2h", 0.5, 0.5, 0.3053], ["Sn", "4i", 0, 0.5, 0.1198]]}}, "values": {"formation_energy_eV_per_atom": -0.494, "energy_above_hull_meV_per_atom": 41, "cohesive_energy_eV_per_atom": 4.07, "band_gap_eV": 0.0, "states_at_fermi_level_per_eV_per_atom": 0.32, "unenhanced_sommerfeld_coefficient_mJ_per_K2_per_mol_of_atoms": 0.76, "density_g_per_cm3": 7.78, "volume_Å3_per_atom": 25.8, "magnetic_order": "none", "formation_energy_with_spin_orbit_eV_per_atom": -0.492, "band_gap_with_spin_orbit_eV": 0.0, "states_at_fermi_level_with_spin_orbit_per_eV_per_atom": 0.34, "dimensions_of_bonding": 3, "is_polar": false, "nearest_neighbours_Å": {"Rh–Sn": 2.81, "Sn–Sn": 2.97, "La–Sn": 3.35}, "neighbours": {"La": "12 Sn (4 at 3.35, 4 at 3.37 and 4 at 3.38 Å)", "Rh": "8 Sn at 2.81 Å [cube]", "Sn1": "4 La at 3.35 Å and 8 Sn (4 at 3.37 and 4 at 3.44 Å) [cuboctahedron]", "Sn2": "8 Sn (4 at 3.30 and 4 at 3.44 Å) and 4 La at 3.37 Å", "Sn3": "2 Rh at 2.81 Å, 7 Sn (1 at 2.97, 2 at 3.30 and 4 at 3.37 Å) and 2 La at 3.38 Å"}, "shortest_distances_of_other_pairs_Å": {"La–Rh": 3.89}, "lowest_mixture_of_other_formulas": [{"formula": "La3Rh4Sn13", "space_group": "Pm-3n", "share_of_atoms": 0.455, "formation_energy_eV_per_atom": -0.616, "structure_is_from": "the Materials Project"}, {"formula": "La2Sn5", "space_group": "Cmmm", "share_of_atoms": 0.398, "formation_energy_eV_per_atom": -0.641, "structure_is_from": "the Materials Project"}, {"formula": "Sn", "share_of_atoms": 0.148}], "energy_above_that_mixture_meV_per_atom": 41}, "notes_on_the_results": {"notes": ["The relaxed crystal is itself among the listed phases, one from Alexandria.", "No moments survive from a start with parallel spins."]}, "run_times": {"relaxation_and_ground_state": ["The learned potential PET-MAD, first guess at the structure, which DFT may not use (11 atoms): 11 s on 4 vCPUs (Intel Xeon).", "r²SCAN single point, 4 runs (11 atoms): from 12 s (128 k-points, light settings) to 21 s (324 k-points) on 4 vCPUs (AMD EPYC), summing to 66 s.", "r²SCAN relaxation, 2 runs (11 atoms): 12 s (128 k-points, 5 steps) and 14 s (324 k-points, 4 steps) on 16 vCPUs (AMD EPYC).", "r²SCAN single point with band energies (11 atoms, 192 k-points, bands at 102 k-points): 14 s on 16 vCPUs (AMD EPYC).", "r²SCAN single point with density of states (11 atoms, 72 k-points, 576-point k-mesh for the density of states): 26 s on 4 vCPUs (AMD EPYC).", "r²SCAN+SOC single point with density of states (11 atoms, 72 k-points, 576-point k-mesh for the density of states): 32 s on 16 vCPUs (AMD EPYC).", "Together these used 26 vCPU-minutes."]}}